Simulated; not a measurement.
{"formula": "Sr2PtAmO6", "space_group": "P2_1/c", "property": "effective masses", "method": {"name": "r²SCAN without spin–orbit coupling or phonons, as the bare bands' conductivity masses, averaged over each edge's carriers at 300 K", "program": "The DFT code and BoltzTraP2 26.3.1", "known_error": "We have no test on magnets or on bands as narrow as its electrons', whose masses depend strongly on the functional, and whose real carriers often hop as small polarons."}, "notes": ["A carrier's mass is the harmonic mean over directions.", "The distance to the next band is the least at one k-point, among the states within 0.1 eV of the edge.", "A density-of-states mass is that of one band with both spins which would hold as many carriers.", "The moments are held in their order, which a real crystal may have lost at 300 K. Another order, even of nearly the same energy, can halve or double a heavy mass.", "In reality an actinide's 5f bands are much changed by spin–orbit coupling and by correlation, which are left out, so the figures for any edge that is made of them are only a rough guide.", "Coordinates of k are in the reciprocal axes of the conventional cell.", "The remaining notes are on the crystal's structure and ground state.", "Nearly all the compounds of Am from which the hull is built are copies of like elements' compounds, so a missing competing phase is likelier than usual.", "A partly filled 5f shell has several states in r²SCAN, and a calculation can end in one that is up to 0.1 eV per atom above the lowest, with another gap and another ranking of the magnetic orders. In our tests against measurement, r²SCAN bound trivalent americium too weakly, by about 0.8 eV for each Am atom, and tetravalent by 0.4. So it can make americium divalent where it really isn't.", "The ground state's moments on americium are the spins alone, without the orbital moments that spin–orbit coupling brings. In trivalent americium, the usual kind, the orbital moment cancels the spin, so americium may really have no moment.", "r²SCAN puts the filled 5f levels of americium too high and the empty ones too low, so the real gap may be much wider than r²SCAN's, as it was by 1.5 to 2 eV in our tests of three dioxides.", "r²SCAN can choose the wrong magnetic order, or give one to a crystal that really has none."], "caution": "Some of these results are doubtful; see the notes after them.", "structure": {"cell": {"a": 5.827, "b": 5.88, "c": 9.933, "beta": 124.95}, "sites": [["Sr", "4e", 0.2373, 0.038, 0.7476], ["Pt", "2a", 0, 0, 0], ["Am", "2d", 0.5, 0, 0.5], ["O", "4e", 0.1596, 0.2229, 0.4582], ["O", "4e", 0.2311, 0.7052, 0.459], ["O", "4e", 0.3208, 0.0215, 0.2394]], "relaxed_in": "r²SCAN", "starting_structure": "a guess, made by putting other elements into another crystal's structure, with its cell estimated from like compounds, by learned potentials and a fit to DFT's volumes"}, "values": {"electron_mass_mₑ": 3.3, "electron_masses_by_direction_mₑ": {"along b": 2.0, "along a": 2.7, "normal to the ab plane": 19}, "electron_density_of_states_mass_mₑ": 6.6, "effective_density_of_conduction_states_at_300_K_per_cm3": 4.2e+20, "conduction_bottom_at": "near k = (0.13, 0.41, −0.17)", "distance_to_the_next_conduction_band_of_its_spin_eV": 0.0, "distance_to_the_conduction_bottom_of_the_other_spin_eV": 1.58, "hole_mass_mₑ": 2.8, "hole_masses_by_direction_mₑ": {"along a": 1.7, "along b": 2.5, "normal to the ab plane": 14}, "hole_density_of_states_mass_mₑ": 4.8, "effective_density_of_valence_states_at_300_K_per_cm3": 2.6e+20, "valence_top_at": "Γ", "distance_to_the_next_valence_band_of_its_spin_eV": 0.0, "distance_to_the_valence_top_of_the_other_spin_eV": 0.47}, "ground_state": {"method": "r²SCAN", "program": "dft", "energy_above_hull_meV_per_atom": 0, "magnetic_order": "ferromagnetic"}, "notes_on_the_results": {"notes": ["HSE06 puts the conduction bottom at zone-boundary point k = (0.5, 0, 0), so the electrons' masses may differ from these.", "HSE06 puts the valence top at zone-boundary point k = (0, 0.5, 0.5), so the holes' masses may differ from these.", "The gap of these bands, 0.52 eV, is well under HSE06's, 2.00, so their edges may be other states than the real ones, or have other shapes."]}, "run_times": {"this_property": ["r²SCAN single point with band energies, 7 runs (20 atoms, 150 k-points, spin-polarised): from 88 s (bands at 1 k-point) to 3.3 min (bands at 320 k-points) on 16 vCPUs (Intel Xeon), summing to 17 min.", "BoltzTraP2, band interpolation and Boltzmann transport (20 atoms, 11 bands, 738 irreducible k-points): 31 s on 4 vCPUs (Intel Xeon).", "Together these used 4.5 vCPU-hours."]}}